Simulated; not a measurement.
{"formula": "Cu3N", "space_group": "Pm-3m", "property": "the optical frequencies, with the atoms that move in each", "method": {"name": "lattice dynamics at Γ, starting from the crystal as relaxed in SCAN", "program": "VASP 6.6.1", "run_in": "SCAN", "as_run": ["VASP calculated the vibrations at Γ from displacements in SCAN, for the relaxed crystal."], "in_general": "The harmonic frequencies at the zone centre of the primitive cell are calculated in the ground state's own method and magnetic order, for a metal or an insulator. They leave out the longitudinal shift, anharmonicity and the rest of the zone, so they can't show that a crystal is stable. Against 15 or more crystals' measurements, r²SCAN's and HSE06's highest frequency was typically 2 or 3% off, more if soft. Our DFT code gives the force constants, or VASP the forces on displaced atoms, from which our own scripts take them. The scripts impose the crystal's symmetry and the acoustic sum rule, and find the modes."}, "notes": ["VASP calculated the vibrations at Γ from displacements in SCAN, for the relaxed crystal."], "values": {"lowest_optical_vibration_at_Γ_in_cm⁻¹": 91, "highest_vibration_at_Γ_without_the_longitudinal_shift_in_cm⁻¹": 678}, "structure": {"cell": {"a": 3.774}, "sites": [["Cu", "3c", 0, 0.5, 0.5], ["N", "1b", 0.5, 0.5, 0.5]], "relaxed_in": "SCAN", "starting_structure": "a measured one from the Crystallography Open Database"}, "notes_on_the_results": {"notes": ["Optical vibrations at Γ in cm⁻¹, each with the element that has the largest share of its kinetic energy: 91 (×3, 100% Cu), 149 (×3, 89% Cu), 678 (×3, 82% N). In a polar crystal these are the transverse frequencies.", "Each element's frequency in cm⁻¹, if one of its atoms moved in every primitive cell, all in step, with the other atoms held, as a root mean square over sites and directions: Cu 193 and N 615. That leaves out the forces between an atom and its own copies, the nearest 3.8 Å away, so an atom that moved alone could be far faster. The root mean square of all the frequencies at Γ, with the three acoustic ones as zero, is 350 cm⁻¹."]}, "run_times": {"this_calculation": ["VASP, SCAN forces in one displaced cell for Γ phonons, 6 runs (4 atoms, 686 k-points): 55 s to 3.0 min each on 16 vCPUs, summing to 11 min."]}}